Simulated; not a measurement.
{"formula": "ZrPdGa2", "space_group": "Pnma", "property": "Bader charges", "method": {"name": "r²SCAN, with Bader's analysis of the density", "program": "our DFT code", "known_error": "In our tests on over 100 crystals, our DFT code's and VASP's mean charges of an element differed by 0.01 e in the median, and by about 0.3 e at most, in perchlorates, where our DFT code's match a calculation with all the electrons."}, "notes": ["Sites are numbered by element in the order of the structure's list, and are given only where an element's atoms differ by 0.05 e or more.", "A Bader charge is not an oxidation state: in a salt it's usually smaller, and in an alloy it also counts how the atoms share the space.", "Our own script averages the atoms' charges, and gives any maximum of the density on a bond between two like atoms of a non-metal or metalloid to those atoms.", "Electrons between the atoms, as in an electride, count as an atom's unless the density has a maximum there."], "values": {"mean_charges_e": {"Zr": 1.53, "Pd": -0.93, "Ga": -0.3}, "charges_of_unlike_sites_e": {"Ga1": -0.44, "Ga2": -0.16}, "mean_basin_volumes_Å3": {"Zr": 15.0, "Pd": 19.2, "Ga": 16.3}}, "structure": {"cell": {"a": 6.601, "b": 4.087, "c": 9.884}, "sites": [["Zr", "4c", 0.244, 0.25, 0.1793], ["Pd", "4c", 0.4335, 0.25, 0.9045], ["Ga", "4c", 0.0556, 0.25, 0.8387], ["Ga", "4c", 0.2811, 0.25, 0.4684]], "relaxed_in": "r²SCAN", "starting_structure": "a calculated one from the Alexandria database"}, "ground_state": {"method": "r²SCAN", "program": "our DFT code", "energy_above_hull_meV_per_atom": 0, "magnetic_order": "none"}, "run_times": {"this_property": ["Our DFT code, r²SCAN single point with Bader charges (16 atoms, 336 k-points): 14 s on 16 vCPUs (AMD EPYC)."]}}